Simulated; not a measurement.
{"molecule": "Pt(PMe3)", "what": "How (trimethylphosphine)platinum ionises, takes up an electron and breaks into ions, in the gas", "formula": "C3H9PPt", "ligands": {"PMe3": "trimethylphosphine"}, "about": "Each species is calculated as one molecule in vacuum, in its lowest form found. Molecules are chosen to fill series, and some have never been made.", "series": ["The ions of M(PMe3), in the gas", "The ions of PtL (L neutral), in the gas", "The ions of Pt(CO)ₙ(PMe3), in the gas", "Ions by the loss of PMe3 from M(PMe3), in the gas", "Ions by the loss of L from PtL (L neutral), in the gas", "Ions by the loss of PMe3 from Pt(CO)ₙ(PMe3), in the gas"], "method": {"program": "PySCF 2.15.1, with density fitting. Our own code converges most of its orbitals, by direct minimisation, moves the atoms, and does some of its sums in a faster order.", "structures": "Relaxed in ωB97X-D3(BJ) and def2-TZVP (def2-SVP on C and H past 12 atoms), with core potentials beyond Kr, and with diffuse s and p functions for an anion. Differences of its forces gave the harmonic vibrations. Hirshfeld's charges and spins rest on spherical, spin-restricted Hartree–Fock atoms in their ground configurations, with fractional fillings.", "search": "A neutral's shapes, conformers and spins were searched with the learned potential OrbMol-v2, and then with DFT. Each ion was relaxed in its likely spins, first in def2-SVP, from the neutral's structure, from forms that the potential proposed and, with up to 8 atoms, from stretched and bent ones. It's the lowest form that any start reached, even if its bonds changed. Other isomers weren't searched for, and may lie lower.", "energies": "Differences of single points on those structures, with all electrons and scalar relativity (X2C), in x2c-TZVPPall with diffuse s, p and d functions (on H, x2c-TZVPall with a diffuse s). Each electronic state is the lowest found in ωB97X-D3(BJ), and the other methods start from it. Open shells are unrestricted, and so is a singlet where that was found to lower it. The main method is ωB97M-V, whose VV10 term is added after convergence, and B2GP-PLYP is a double hybrid. Each species has the spin that is lowest in ωB97M-V, unless all three other functionals put another lower. PBE0, and r²SCAN more so, tend to spread a hole or an extra electron too widely, which makes such ions too stable. An anion counts only if it holds its electron, in ωB97M-V and at its own structure, since the energy of one that doesn't depends on the basis.", "CCSD(T)": "On BHandHLYP's determinant of the same state, in x2c-QZVPPall with diffuse s to f functions (on H, x2c-TZVPPall with diffuse s and p). The empty orbitals are cut to the natural ones with fillings over about 10⁻⁴, and MP2 adds the rest. The valence is correlated, with the outer core of groups 1 to 12 and the filled d shell of groups 13 and 14. It isn't extrapolated to a complete basis.", "shared_terms": "Every method's value includes the same spin–orbit shift, from two-component X2C with Boettger's screening, in a split-valence basis, with 30% exact and 70% non-collinear Slater exchange, whose spin part is scaled where a transition metal's spin would otherwise change. In tests that scaling itself lowered a state by up to 0.14 eV (2% of an ionisation energy), and which states had it isn't recorded. The shift can also miss much of a degenerate level's lowering, which matters most in small radicals of heavy metals. Adiabatic values and thresholds are for 0 K, with the same unscaled zero-point energies. Vertical ones have none. An affinity is positive where the anion lies below the neutral.", "neutrals_whose_search_was_refined_in_PBE0-D3(BJ)_in_dft": ["Pt(PMe3)", "PMe3"]}, "checks_against_measurements": ["On 24 measured vertical ionisation energies of transition metals' compounds (d⁰ and d¹⁰ halides and oxides, metallocenes and two carbonyls), ωB97M-V is off by a mean of 0.22 eV (2.3%), which passes the limit of 5% that was set beforehand, as do its trends. It had no case like this one, so this counts as unchecked.", "On 23 measured adiabatic ionisation energies of transition metals' compounds (small oxides, carbonyls, Cp compounds and three monofluorides), ωB97M-V is off by a mean of 0.22 eV (2.9%), which passes the limit of 5% that was set beforehand, as do its trends. It had no case like this one, so this counts as unchecked.", "On 36 measured adiabatic electron affinities of transition metals' compounds (mostly oxides and carbonyls, with only two halides), ωB97M-V is off by a mean of 0.20 eV (9.8%), which passes the limit of 12% that was set beforehand, as do its trends. It had no case like this one, so this counts as unchecked.", "On 14 measured vertical detachment energies (two thirds of them of metal halides' closed-shell anions), ωB97M-V is off by a mean of 0.13 eV (2.7%), but that is too few to judge. It gave no value for 1 more. Its mean signed error is -2.0%, and its largest is 0.22 eV. Its differences between related molecules are 17% off, and 5 of the 5 that are clearly not zero have the right sign. The other methods' mean errors are PBE0-D3(BJ) 11.1% on 14, r²SCAN-D4 15.0% on 14, B2GP-PLYP-D3(BJ) 5.4% on 14, CCSD(T) 1.2% on 14.", "On 16 measured thresholds of dissociative ionisation (of halomethanes, three hydrides and three carbonyls), ωB97M-V is off by a mean of 0.25 eV (2.1%), which passes the limit of 3% that was set beforehand, as do its trends. It had no case like this one, so this counts as unchecked.", "Vertical affinities and the other thresholds have no check of their own."], "check_of_the_search": "120 of these molecules, of up to 25 atoms, were drawn at random and calculated again from other starts, with twice the search. Of 63 main-group ones, 59 kept their ionisation energies and adiabatic affinity within 0.05 eV (about 0.5% of an ionisation energy), and in 1 a value changed by over 0.2 eV or only one search found the ion. Of 57 with a transition metal, 54 kept their ionisation energies and adiabatic affinity within 0.05 eV (about 0.5% of an ionisation energy), and in none a value changed by over 0.2 eV or only one search found the ion.", "check_in_a_second_code": "Psi4 1.11 repeated ωB97M-V's single points for 56 small molecules drawn at random, from its own first guess and with no search for the electronic state. Of 99 adiabatic ionisation energies and affinities, 88 agree within 0.02 eV (about 0.2% of an ionisation energy, or 1% of an affinity), and 9 differ by over 0.1 eV. In 8 of those Psi4's total energies are the higher, as they would be if it stopped in a higher state. The median difference is 0.3 meV. ", "doubts": ["Some of these results are doubtful; see the notes after them."], "ionisation": {"vertical_ionisation_energy": {"eV": {"ωB97M-V": 6.91, "PBE0-D3(BJ)": 7.02, "r²SCAN-D4": 7.21, "B2GP-PLYP-D3(BJ)": 7.27, "CCSD(T)": 7.34}, "agreement": "They agree on its sign, and span 0.43 eV (6% of ωB97M-V's).", "of_which_eV": {"spin–orbit": -0.26}}, "adiabatic_ionisation_energy": {"eV": {"ωB97M-V": 6.69, "PBE0-D3(BJ)": 6.82, "r²SCAN-D4": 7.02, "B2GP-PLYP-D3(BJ)": 7.07, "CCSD(T)": 7.14}, "agreement": "They agree on its sign, and span 0.45 eV (7% of ωB97M-V's).", "of_which_eV": {"zero-point": 0.0, "spin–orbit": -0.29}}, "the_ion's_relaxation_from_the_neutral's_structure_in_ωB97M-V_eV": -0.18, "the_orbital_that_is_emptied_in_ωB97M-V": {"percent_on": {"Pt 5d": 47, "Pt 6s": 40, "P 3p": 10}, "rms_radius_Å": 1.6, "without_that_electron_it_is_a": "doublet"}}, "attachment": {"adiabatic_electron_affinity": {"eV": {"ωB97M-V": 0.13, "PBE0-D3(BJ)": 0.25, "r²SCAN-D4": 0.35, "B2GP-PLYP-D3(BJ)": 0.2, "CCSD(T)": 0.27}, "agreement": "They agree on its sign, and span 0.22 eV (169% of ωB97M-V's).", "of_which_eV": {"zero-point": 0.04, "spin–orbit": 0.04}}, "anion's_vertical_detachment_energy": {"eV": {"ωB97M-V": 0.17, "PBE0-D3(BJ)": 0.31, "r²SCAN-D4": 0.42, "B2GP-PLYP-D3(BJ)": 0.28, "CCSD(T)": 0.34}, "agreement": "They agree on its sign, and span 0.25 eV (147% of ωB97M-V's).", "of_which_eV": {"spin–orbit": 0.04}}, "the_extra_electron's_orbital_in_the_relaxed_anion_in_ωB97M-V": {"percent_on": {"Pt 6s": 44, "Pt 5d": 10, "P 3p": 9, "P 3s": 9, "beyond the free atoms' filled and partly filled shells": 26}, "rms_radius_Å": 2.7, "without_that_electron_it_is_a": "singlet"}, "notes": ["At the neutral's structure, Pt(PMe3)⁻ isn't bound in these calculations, so no vertical affinity is given."]}, "breaking": {"a_threshold_is": "The least energy that an electron has to bring, for two parts at rest in their lowest forms. An ion can appear later than that, since no barrier or rate of breaking is calculated, and attachment happens only at the molecule's resonances, which aren't calculated either. A negative threshold means that the step gives out energy. To break a bond into neutrals or an ion pair, an electron usually has to excite the molecule first, which can take several eV more than the energy given. Only the breaks that are listed were calculated, and another, such as one within a ligand or the loss of H2 or HX, may need less.", "breaks": [{"parts": [{"species": "Pt", "name": "platinum atom", "spins": {"Pt": "triplet", "Pt⁺": "doublet", "Pt⁻": "doublet"}, "in_ωB97M-V_eV": {"adiabatic ionisation energy": 8.66, "adiabatic electron affinity": 1.74}}, {"species": "PMe3", "name": "trimethylphosphine", "spins": {"PMe3": "singlet", "PMe3⁺": "doublet"}, "in_ωB97M-V_eV": {"adiabatic ionisation energy": 7.79}, "notes": ["No form of PMe3⁻ was found that holds its electron and lies less than 1 eV above PMe3, in ωB97X-D3(BJ) and without zero-point energy."]}], "thresholds": [{"bond dissociation energy at 0 K": "Pt(PMe3) → Pt + PMe3", "eV": {"ωB97M-V": 2.88, "PBE0-D3(BJ)": 3.2, "r²SCAN-D4": 3.51, "B2GP-PLYP-D3(BJ)": 3.49, "CCSD(T)": 3.34}, "agreement": "They agree on its sign, and span 0.63 eV (22% of ωB97M-V's).", "of_which_eV": {"zero-point": -0.06, "spin–orbit": -0.34}}, {"dissociative ionisation": "e⁻ + Pt(PMe3) → Pt⁺ + PMe3 + 2 e⁻", "eV": {"ωB97M-V": 11.54, "PBE0-D3(BJ)": 12.19, "r²SCAN-D4": 12.7, "B2GP-PLYP-D3(BJ)": 12.41, "CCSD(T)": 12.2}, "agreement": "They agree on its sign, and span 1.16 eV (10% of ωB97M-V's).", "of_which_eV": {"zero-point": -0.06, "spin–orbit": -0.45}, "dissociation_energy_of_Pt(PMe3)⁺_into_these_in_ωB97M-V_eV": 4.85}, {"dissociative ionisation": "e⁻ + Pt(PMe3) → Pt + PMe3⁺ + 2 e⁻", "eV": {"ωB97M-V": 10.67, "PBE0-D3(BJ)": 10.78, "r²SCAN-D4": 11.02, "B2GP-PLYP-D3(BJ)": 11.17, "CCSD(T)": 11.19}, "agreement": "They agree on its sign, and span 0.52 eV (5% of ωB97M-V's).", "of_which_eV": {"zero-point": -0.07, "spin–orbit": -0.34}, "dissociation_energy_of_Pt(PMe3)⁺_into_these_in_ωB97M-V_eV": 3.98}, {"dissociative attachment": "e⁻ + Pt(PMe3) → Pt⁻ + PMe3", "eV": {"ωB97M-V": 1.14, "PBE0-D3(BJ)": 1.3, "r²SCAN-D4": 1.43, "B2GP-PLYP-D3(BJ)": 1.51, "CCSD(T)": 1.22}, "agreement": "They agree on its sign, and span 0.37 eV (32% of ωB97M-V's).", "of_which_eV": {"zero-point": -0.06, "spin–orbit": -0.38}, "dissociation_energy_of_Pt(PMe3)⁻_into_these_in_ωB97M-V_eV": 1.27}, {"ion pair": "e⁻ + Pt(PMe3) → Pt⁻ + PMe3⁺ + e⁻", "eV": {"ωB97M-V": 8.93, "PBE0-D3(BJ)": 8.88, "r²SCAN-D4": 8.94, "B2GP-PLYP-D3(BJ)": 9.19, "CCSD(T)": 9.06}, "agreement": "They agree on its sign, and span 0.31 eV (3% of ωB97M-V's).", "of_which_eV": {"zero-point": -0.07, "spin–orbit": -0.38}}]}], "notes": ["In ωB97M-V the lowest dissociative ionisation here is e⁻ + Pt(PMe3) → Pt + PMe3⁺ + 2 e⁻, at 10.67 eV. It's the lowest in the other methods too."]}, "structures": [{"species": "Pt(PMe3)", "spin": "singlet", "in_ωB97X-D3(BJ)": {"parts": [{"part": "Pt", "count": 1, "Hirshfeld_charge_e": -0.21}, {"part": "PMe3", "count": 1, "distances_Å": {"Pt–P": 2.103}, "Hirshfeld_charge_e": 0.22}], "zero_point_energy_eV": 3.148, "atoms_Å": "Pt 0.000 0.000 0.000; C 2.614 1.919 0.737; P 1.721 1.053 -0.592; C 3.033 0.055 -1.364; C 1.457 2.374 -1.816; H 2.926 1.189 1.497; H 3.499 2.443 0.343; H 1.938 2.644 1.213; H 3.355 -0.724 -0.658; H 3.895 0.681 -1.642; H 2.631 -0.438 -2.260; H 0.752 3.110 -1.406; H 1.014 1.941 -2.724; H 2.406 2.873 -2.070"}}, {"species": "Pt(PMe3)⁺", "spin": "doublet", "⟨S²⟩_in_ωB97M-V": 0.75, "starts_relaxed": {"by the learned potential": 14, "by DFT": 2}, "in_ωB97X-D3(BJ)": {"parts": [{"part": "Pt", "count": 1, "Hirshfeld_charge_e": 0.37, "Hirshfeld_spin": 0.89}, {"part": "PMe3", "count": 1, "distances_Å": {"Pt–P": 2.189}, "Hirshfeld_charge_e": 0.63, "Hirshfeld_spin": 0.11}], "zero_point_energy_eV": 3.149, "atoms_Å": "Pt 0.000 0.000 0.000; C 2.573 1.910 0.780; P 1.788 1.099 -0.621; C 3.002 0.002 -1.367; C 1.385 2.370 -1.830; H 2.872 1.161 1.527; H 3.467 2.453 0.435; H 1.874 2.621 1.242; H 3.306 -0.769 -0.644; H 3.887 0.585 -1.668; H 2.572 -0.485 -2.254; H 0.672 3.086 -1.397; H 0.937 1.909 -2.722; H 2.303 2.903 -2.121"}}, {"species": "Pt(PMe3)⁻", "spin": "doublet", "⟨S²⟩_in_ωB97M-V": 0.76, "starts_relaxed": {"by the learned potential": 10, "by DFT": 3}, "in_ωB97X-D3(BJ)": {"parts": [{"part": "Pt", "count": 1, "Hirshfeld_charge_e": -0.83, "Hirshfeld_spin": 0.9}, {"part": "PMe3", "count": 1, "distances_Å": {"Pt–P": 2.113}, "Hirshfeld_charge_e": -0.17, "Hirshfeld_spin": 0.1}], "zero_point_energy_eV": 3.11, "atoms_Å": "Pt 0.000 0.000 0.000; C 2.718 1.912 0.755; P 1.759 1.032 -0.551; C 3.140 0.084 -1.323; C 1.637 2.401 -1.780; H 3.016 1.183 1.524; H 3.617 2.416 0.356; H 2.062 2.655 1.234; H 3.453 -0.711 -0.629; H 4.008 0.722 -1.570; H 2.766 -0.399 -2.238; H 0.942 3.161 -1.393; H 1.210 2.001 -2.712; H 2.615 2.869 -1.993"}}], "notes_on_the_results": {"doubts": ["ωB97M-V is 0.66 eV from CCSD(T) for e⁻ + Pt(PMe3) → Pt⁺ + PMe3 + 2 e⁻ (and over 0.35 eV for the vertical ionisation energy, the adiabatic ionisation energy and 2 more thresholds), so the main value is unsure.", "The spin–orbit shift, which is only rough for a transition metal's ions, is 0.45 eV for e⁻ + Pt(PMe3) → Pt⁺ + PMe3 + 2 e⁻ (and over 0.3 eV for 4 more thresholds).", "The singlet of Pt lies too close to its triplet to be sure of its spin.", "Pt(PMe3)⁻ holds its electron so weakly that more diffuse functions might bind it markedly more."]}, "run_times": ["ωB97X-D3(BJ) relaxations of a neutral species, with its vibrations, and its single points in four functionals and with spin–orbit coupling, and its ions at that structure, its Hartree–Fock orbitals and its dipole in small fields, in PySCF (14 atoms): 557 s on 8 vCPUs (AMD EPYC).", "CCSD(T) in a quadruple-zeta basis, in PySCF, 5 runs (14 atoms): 285 to 4,973 s each on 16 vCPUs (AMD EPYC, Intel Xeon).", "search over the ions' shapes, conformers and spins, with the learned potential OrbMol-v2, 2 runs (13 to 14 atoms): 29 s each on 4 vCPUs (AMD EPYC).", "ωB97X-D3(BJ) relaxations of a cation, with its vibrations, and its single points in four functionals and with spin–orbit coupling, in PySCF (14 atoms): 538 s on 8 vCPUs (AMD EPYC).", "ωB97X-D3(BJ) relaxations of an anion, with its vibrations, and its single points in four functionals and with spin–orbit coupling, in PySCF (14 atoms): 605 s on 8 vCPUs (Intel Xeon).", "ωB97X-D3(BJ) relaxations of a neutral species, with its vibrations, and its single points in four functionals and with spin–orbit coupling, and its ions at that structure, its Hartree–Fock orbitals and its dipole in small fields, in PySCF, 2 runs (1 to 13 atoms): 204 to 248 s each on 4 vCPUs (AMD EPYC).", "CCSD(T) in a quadruple-zeta basis, in PySCF, 3 runs (1 atoms): 89 to 94 s each on 4 vCPUs (AMD EPYC).", "ωB97X-D3(BJ) relaxations of a cation, with its vibrations, and its single points in four functionals and with spin–orbit coupling, in PySCF, 2 runs (1 to 13 atoms): 109 to 298 s each on 4 vCPUs (AMD EPYC).", "ωB97X-D3(BJ) relaxations of an anion, with its vibrations, and its single points in four functionals and with spin–orbit coupling, in PySCF (1 atoms): 114 s on 4 vCPUs (AMD EPYC).", "CCSD(T) in a quadruple-zeta basis, in PySCF, 2 runs (13 atoms): 243 to 280 s each on 8 vCPUs (AMD EPYC).", "ωB97X-D3(BJ) relaxations of an anion, in PySCF (13 atoms): 48 s on 4 vCPUs (AMD EPYC)."]}